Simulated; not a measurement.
{"title": "Selective deposition: AlMe₂(OiPr) [isopropoxodimethylaluminium] on a layer of the inhibitor SiMe₂(NMe₂)₂ [bis(dimethylamino)dimethylsilane] on amorphous SiO₂ with 4.1 OH per nm²", "layer": {"each_molecule_binds_by": "SiMe₂(NMe₂)₂ + H* → SiC₄H₁₂N* + C₂H₇N", "molecules_in_the_full_cell": 3, "molecules_per_nm2": 2.1, "note": "The layer is taken as given here, whether or not it would form and last at a process's temperature."}, "notation": "A star marks what is bound to the surface, and an inhibitor's group is written as its formula in square brackets.", "series": [{"series": "Selective deposition: AlMe₂(OiPr) [isopropoxodimethylaluminium] on a layer of SiMe₂(NMe₂)₂ [bis(dimethylamino)dimethylsilane] on each surface", "what_changes": "the surface"}, {"series": "Selective deposition: each precursor on a layer of SiMe₂(NMe₂)₂ [bis(dimethylamino)dimethylsilane] on amorphous SiO₂ with 4.1 OH per nm²", "what_changes": "the precursor"}, {"series": "Selective deposition: AlMe₂(OiPr) [isopropoxodimethylaluminium] on a layer of each inhibitor on amorphous SiO₂ with 4.1 OH per nm²", "what_changes": "the inhibitor"}], "method": {"slab": "The slab was cut from a glass that the learned potential PET-MAD-S 1.6 quenched from the melt, and that r²SCAN+rVV10 relaxed to zero stress. Its lower part is held, and the cut bonds there are capped with H or OH. That potential chose which silanols to condense, and annealed the top, and r²SCAN+rVV10 then chose among several forms. Learned potentials proposed the layer's packing. For this record DFT relaxed all but the 34 held atoms of the slab's 152 (Si₃₂C₁₂H₄₅N₃O₆₀), in a periodic cell of 12.05 by 12.04 Å at 91° (1.45 nm²) that is 30 Å high. Those atoms and that height are the full layer's.", "dft": "Plane-wave PAW DFT, with a cutoff of 540 eV (around which the plane waves fade out), the Γ point alone, Gaussian smearing of 0.01 eV and a dipole correction. Each gas is one molecule in a box, at the same cutoff. Structures were converged on r²SCAN+rVV10's own forces, to 0.05 eV/Å, or at worst 0.1, unless a doubt says otherwise, by our optimiser, in which a learned potential only chooses the next point. Each energy is then a single point with a search for lower electronic states, magnetic ones included. The values in HSE06-D3(BJ), optB88-vdW, rev-vdW-DF2 and ωB97M-V are such single points on r²SCAN+rVV10's structures, and not those methods' own minima or saddles.", "search": "The structures were proposed by the potential PET-MAD (PET-MAD-S 1.6, learned from r²SCAN without spin), with D3(BJ) added. For binding, the whole precursor was dropped on the layer from up to 32 starts, and the lowest were briefly annealed with the layer. A reaction's own start counts as bound too, unless the potential's way in to it has a hump that would hinder it. A lower start behind such a hump is noted, or listed as a reaction if it binds by over 1.8 eV. Each search's energies count from the lowest, in DFT, of a few forms of the layer alone, among them any lower one that it had itself made. These reactions were searched, unless a note says otherwise: the sort that is fastest on the clean face and up to two others, at the roomiest places that the layer leaves, and the likeliest of a few sorts of attack on the inhibitor. For each, the precursor was lowered into the layer from up to 32 starts, held with its bonds half made, and annealed. The lowest structures were climbed to saddles, or scanned along those bonds. Where the top was low, the precursor was also drawn back out by stages, to look for a higher point on its way in. DFT then converged the best path's top and its products, but didn't follow the path between them. A saddle has a negative curvature in DFT along the reacting bonds, and may have soft unstable motions besides. Where none was reached, the top is a structure that springs held, without the springs' energy, which can lie above or below the true saddle. Where the way in has a top too, the values are for the one whose free energy at 500 K is estimated to be higher, and each rate takes whichever is higher by its own method and temperature. A second learned potential also annealed some of the best structures, and its structure is used where DFT found that clearly lower. A lower pose or path, or another reaction altogether, may exist.", "states": "All of these are r²SCAN+rVV10's, unless a key names another method. An atom's number is its place in the cell, and a bonded neighbour is any atom within about 1.3 times the sum of the covalent radii, which at a saddle can be a mere contact. Energies count from the surface before the step, with any arriving gas far away. A slab's gap and edges are those of the whole thin slab at its k-points, surface states and underside included, so they aren't the material's own. The dipole is the whole cell's, and is positive where its positive end is on top. The room above a site is the mean distance to the inhibitors' nearest heavy atom from points 1.5, 3 and 4.5 Å above it, each counted up to 6 Å. Positions are those of the precursor and the atoms that hold it, with the vacuum along +z.", "rates": "Rates are by transition-state theory, from each named method's energies on r²SCAN+rVV10's structures, with a value for each temperature. The spread is the range of the methods' logarithms. rev-vdW-DF2 and optB88-vdW are close kin, so their agreement shows little. Gases are ideal, with their translation, rigid rotation, symmetry number and spin. Calculated vibrations are r²SCAN+rVV10's harmonic ones, of the whole molecule and of the surface's light atoms that it engages. A small imaginary one counts as real, and any under 50 cm⁻¹ is raised to that. Estimated vibrations come from a rule of ours, which turns a gas's rigid motions into soft vibrations and is fitted to calculated ones, so their prefactors are only typical ones. On 919 calculated states, most of them outside that fit, it misses the free energy's thermal part by 12% on average (about 13-fold in a rate at 280 °C), and by far more with bulky ligands, so it's shifted to match a like calculated state where there is one. For a bulky precursor that is bonded or reacting on an insulator's layer, that shift instead comes from fits of ours to how tightly its structure is held, made on about 4,000 calculated states. With each face left out in turn, they miss those states' thermal part by 5% on average (about threefold in a rate at 250 °C). They're less sure in the most crowded states, and at a top that is no saddle. Every site is taken to cover 0.2 nm², to match the calculated one, to ignore its neighbours and to trap each molecule that strikes it while it's empty. Desorption follows from that by detailed balance. “At once” marks a constant over kT/h, about 10¹³ s⁻¹, where this theory fails and no spread is given. A reaction's rate is how fast an unreacted site is converted for good, if that were its only reaction. A product can fall back until its by-product leaves, or until a further step uses it up, which is assumed to take a second. Only the time that a site spends unreacted is counted, so a rate can exceed that step's. The rate includes the wait for a molecule, so it can't exceed the collisions, and methods that all reach that limit may still differ on the barrier. Tunnelling, other conformers and a weakly bound molecule's free gliding are left out, so the spread isn't the whole error. These are single steps on an ideal face, and not rates of growth."}, "known_errors": ["This method's transition states missed our check against measurements: r²SCAN+rVV10 put 18 of 19, mostly of small molecules on silicon and metals, lower against the gas than experiments do, and was off by 0.38 eV on average (76% of their mean size, or 3.7 decades in a rate at 250 °C), and rev-vdW-DF2 by 0.30 eV (59%). A second check judged r²SCAN+rVV10's mean errors by pass marks that we fixed beforehand. Its measurements are mostly of small molecules, and its desorptions mostly of weakly bound ones, near 200 K. The 55 free-energy barriers to desorption from metals were 22% off, mostly too high, which passes, but is no better than guessing one value for all (rev-vdW-DF2 was 30% off, mostly too low, and misses). Without Au and Ag r²SCAN+rVV10's error is 32%, which would miss. The 31 on bare oxides and graphite were 18% off, which passes (rev-vdW-DF2 was 29% off, and misses). The 20 prefactors of desorption were 1.5 decades off, mostly too high, which only just passes, but is no better than guessing one value for all. The 16 free-energy barriers to a first reaction on metals were 26% off, mostly too low, which misses (rev-vdW-DF2 was 26% off, mostly too low, and misses). The 14 free-energy barriers to a layer's decomposition on metals were 51% off, mostly too high, which misses, and is no better than guessing one value for all (rev-vdW-DF2 was 50% off, and misses). The worst was four times too high, in a perfect layer that left its fragments no free site, and 3 more layers gave no value. The 10 chances that a precursor reacts at a collision were 4.2 decades off, too high in 8, which misses, and is no better than guessing one value for all (rev-vdW-DF2 was 4.0 decades off, too high in 8, and misses). About half of those references are our estimates from the dose that saturates a face, whereas the calculation is for its best site. The 12 chances that H₂ or CH₄ reacts at a collision with a metal were 1.6 decades off, too high in 12, which passes (rev-vdW-DF2 was 1.0 decades off, too high in 10, and passes). The 43 full layers' densities were 27% off, which misses. On metals the outcome was right for 42 of 43 molecules that react on heating, and 18 of 27 that leave whole, which misses. Another 5 of its slowest cases hadn't ended. No rate was checked for a precursor of Mo, Ru or Hf, on a native oxide, or for any precursor on a layer.", "The layer is one packing in a small periodic cell, on an ideal slab, and a missing molecule repeats in every cell. A real layer has a range of gaps, and boundaries and dirt, and can spread aside to make room. A co-reactant can also change it, as by hydrolysing a silane's remaining ligands. So these numbers don't say whether a real film grows. No barrier in a layer has been checked against a measurement.", "Forty cases on layers were searched again, from another seed and with twice the effort. In r²SCAN+rVV10, 76 bound states moved by 0.06 eV on average (5% of the binding), and three were lower by 0.2 to 0.9 eV. 126 reactions' tops moved by 0.15 eV (13% of their mean distance from the gas's level): 12 were lower by 0.2 to 1.3 eV, and 14 higher by 0.2 to 1.0. So the fastest rate at 250 °C moved over a hundredfold on 17 of 75 faces. Both searches share their potentials and their rules for sites, and can miss the same path.", "Outside the rates, energies are electronic ones, extrapolated to no smearing, with no zero-point, thermal or entropy terms and no spin–orbit coupling. They hold for this slab and coverage, and the slab's size wasn't varied for this case.", "These are calculated steps on ideal slabs, and no forecast of whether or where a film grows, even where the methods agree. A rule that we built on such steps called 22 of 50 published cases of selective deposition rightly (44%), where always saying “no selectivity” gets 25.", "The SiO₂ slab isn't in its lowest form. The values here count from the slab as it was prepared, unless they say otherwise."], "doubts": ["This is one patch of 1.5 nm² of one glass, whose sites differ from each other and from other patches'. It has strained small rings, and hollows about 5 Å deep."], "on_the_full_layer": {"the_layer_alone": {"room_above_the_roomiest_site_Å": 3.6, "gap_eV": {"r²SCAN+rVV10": 3.87, "HSE06-D3(BJ)": 4.78}, "band_edges_from_the_vacuum_eV": {"r²SCAN+rVV10": {"highest_filled": -5.0, "lowest_empty": -1.13}, "HSE06-D3(BJ)": {"highest_filled": -5.66, "lowest_empty": -0.88}}, "dipole_e_Å": 0.12}, "binding": {"value": {"quantity": "adsorption energy of the whole precursor, which is negative where it binds", "eV": {"r²SCAN+rVV10": -1.44, "HSE06-D3(BJ)": -1.37, "optB88-vdW": -1.46, "rev-vdW-DF2": -1.24, "ωB97M-V": -1.46}, "agreement": "The slab's 5 methods with dispersion agree on the sign, and span 0.22 eV, or 15% of r²SCAN+rVV10's value."}, "held_by": "bonding of its Al to an inhibitor's N", "shortest_distances_Å": {"its Al to an inhibitor's N": 2.04}, "height_of_its_Al_above_the_undisturbed_layer's_highest_heavy_atom_Å": 1.7, "bader_charge_of_the_bound_molecule_e": 0.0}, "reactions": [{"sort": "exchange of its OiPr with the face's O–H", "equation": "O–H* + AlMe₂(OiPr) → O–AlMe₂* + iPrOH"}, {"sort": "exchange of its Me with the face's O–H", "equation": "O–H* + AlMe₂(OiPr) → O–AlMe(OiPr)* + CH₄", "outcome": "DFT converged a saddle, which in the learned potential leads from the whole precursor to the products. On the way in between the inhibitors, the potential found no hump that lay above both its own top of the reaction and a level 1.1 eV under the gas.", "values": [{"quantity": "energy of the saddle, from the layer and the gas apart", "eV": {"r²SCAN+rVV10": -0.16, "HSE06-D3(BJ)": -0.09, "optB88-vdW": -0.26, "rev-vdW-DF2": 0.09, "ωB97M-V": -0.18}, "agreement": "The slab's 5 methods with dispersion disagree on the sign, and span 0.35 eV, or 219% of r²SCAN+rVV10's value."}, {"quantity": "barrier, from the bound precursor to the saddle", "eV": {"r²SCAN+rVV10": 1.27, "HSE06-D3(BJ)": 1.28, "optB88-vdW": 1.2, "rev-vdW-DF2": 1.33, "ωB97M-V": 1.28}, "agreement": "The slab's 5 methods with dispersion span 0.13 eV, or 10% of r²SCAN+rVV10's value."}, {"quantity": "that top less the same reaction's on the clean face, each from its own reactants apart, in its own cell and at its own best site, which needn't be the same one", "eV": {"r²SCAN+rVV10": 1.05, "HSE06-D3(BJ)": 1.03, "optB88-vdW": 0.88, "rev-vdW-DF2": 1.11, "ωB97M-V": 0.76}, "agreement": "The slab's 5 methods with dispersion agree on the sign, and span 0.35 eV, or 33% of r²SCAN+rVV10's value."}, {"quantity": "reaction energy with all the products on the surface, from the layer and the gas apart", "eV": {"r²SCAN+rVV10": -1.76, "HSE06-D3(BJ)": -1.65, "optB88-vdW": -1.87, "rev-vdW-DF2": -1.45, "ωB97M-V": -1.9}, "agreement": "The slab's 5 methods with dispersion agree on the sign, and span 0.45 eV, or 26% of r²SCAN+rVV10's value."}, {"quantity": "reaction energy with its last product in the gas, from the layer and the gas apart", "eV": {"r²SCAN+rVV10": -1.77, "HSE06-D3(BJ)": -1.71, "optB88-vdW": -1.88, "rev-vdW-DF2": -1.53, "ωB97M-V": -1.9}, "agreement": "The slab's 5 methods with dispersion agree on the sign, and span 0.37 eV, or 21% of r²SCAN+rVV10's value."}], "states": [{"state": "the reaction's top", "energy_eV": -0.16, "lengths_Å": {"H91–C158": 1.56, "Al153–O90": 1.93, "O90–H91": 1.12, "Al153–C158": 2.05}, "height_of_its_Al_above_the_undisturbed_layer's_highest_heavy_atom_Å": -1.5, "bonded_neighbours_Å": {"O90": "H91 1.12, Si69 1.62, Al153 1.93", "H91": "O90 1.12, Al153 1.88", "Al153": "O165 1.71, O90 1.93, H91 1.88, C154 1.94, C158 2.05", "C158": "H160 1.09, H161 1.10, H159 1.10, Al153 2.05"}, "bader_charges_e": {"O90": -1.59, "H91": 0.57, "Al153": 2.48, "C158": -0.72}, "gap_eV": {"r²SCAN+rVV10": 3.45, "HSE06-D3(BJ)": 4.34}, "dipole_e_Å": -0.24}, {"state": "the products on the surface", "energy_eV": -1.76, "lengths_Å": {"H91–C158": 1.1, "Al153–O90": 1.73, "O90–H91": 2.7, "Al153–C158": 2.65}, "height_of_its_Al_above_the_undisturbed_layer's_highest_heavy_atom_Å": -1.7, "bonded_neighbours_Å": {"O90": "Si69 1.60, Al153 1.73", "H91": "C158 1.10", "Al153": "O165 1.69, O90 1.73, C154 1.93", "C158": "H159 1.09, H161 1.09, H160 1.09, H91 1.10"}, "bader_charges_e": {"O90": -1.68, "H91": -0.03, "Al153": 2.49, "C158": -0.08}, "gap_eV": {"r²SCAN+rVV10": 3.62, "HSE06-D3(BJ)": 4.51}, "dipole_e_Å": 0.05}, {"state": "the surface without what leaves", "energy_eV": -1.77, "lengths_Å": {"Al153–O90": 1.71}, "height_of_its_Al_above_the_undisturbed_layer's_highest_heavy_atom_Å": -2.0, "bonded_neighbours_Å": {"O90": "Si69 1.59, Al153 1.71", "Al153": "O165 1.67, O90 1.71, C154 1.92"}, "bader_charges_e": {"O90": -1.69, "Al153": 2.48}, "gap_eV": {"r²SCAN+rVV10": 3.63, "HSE06-D3(BJ)": 4.52}, "dipole_e_Å": -0.06}]}, {"sort": "an attack across the Si–O bond that anchors the inhibitor", "equation": "O–[C₄H₁₂NSi]* + AlMe₂(OiPr) → O–AlMe(OiPr)* + [C₄H₁₂NSi]Me", "outcome": "DFT converged a saddle, which in the learned potential leads from the whole precursor to the products. On the way in between the inhibitors, the potential found no hump that lay above both its own top of the reaction and a level 1.1 eV under the gas.", "values": [{"quantity": "energy of the saddle, from the layer and the gas apart", "eV": {"r²SCAN+rVV10": 0.59, "HSE06-D3(BJ)": 0.69, "optB88-vdW": 0.54, "rev-vdW-DF2": 0.77, "ωB97M-V": 0.56}, "agreement": "The slab's 5 methods with dispersion agree on the sign, and span 0.23 eV, or 39% of r²SCAN+rVV10's value."}, {"quantity": "barrier, from the bound precursor to the saddle", "eV": {"r²SCAN+rVV10": 2.03, "HSE06-D3(BJ)": 2.06, "optB88-vdW": 2.0, "rev-vdW-DF2": 2.01, "ωB97M-V": 2.03}, "agreement": "The slab's 5 methods with dispersion span 0.06 eV, or 3% of r²SCAN+rVV10's value."}, {"quantity": "reaction energy with all the products on the surface, from the layer and the gas apart", "eV": {"r²SCAN+rVV10": -1.56, "HSE06-D3(BJ)": -1.48, "optB88-vdW": -1.59, "rev-vdW-DF2": -1.32, "ωB97M-V": -1.59}, "agreement": "The slab's 5 methods with dispersion agree on the sign, and span 0.27 eV, or 17% of r²SCAN+rVV10's value."}, {"quantity": "reaction energy with its last product in the gas, from the layer and the gas apart", "eV": {"r²SCAN+rVV10": -0.29, "HSE06-D3(BJ)": -0.25, "optB88-vdW": -0.23, "rev-vdW-DF2": -0.26, "ωB97M-V": -0.24}, "agreement": "The slab's 5 methods with dispersion agree on the sign, and span 0.06 eV, or 21% of r²SCAN+rVV10's value."}], "states": [{"state": "the reaction's top", "energy_eV": 0.59, "lengths_Å": {"Si135–C154": 2.0, "Al153–O98": 2.4, "Si135–O98": 1.86, "Al153–C154": 2.28}, "height_of_its_Al_above_the_undisturbed_layer's_highest_heavy_atom_Å": -0.1, "bonded_neighbours_Å": {"O98": "Si79 1.59, Si135 1.86, Al153 2.40", "Si135": "O98 1.86, N145 1.87, C140 1.88, C136 1.92, C154 2.00, Al153 2.58", "Al153": "O165 1.71, O98 2.40, N145 1.95, C158 1.97, C154 2.28, Si135 2.58", "C154": "H156 1.09, H155 1.10, H157 1.10, Si135 2.00, Al153 2.28"}, "bader_charges_e": {"O98": -1.67, "Si135": 3.04, "Al153": 2.48, "C154": -0.81}, "gap_eV": {"r²SCAN+rVV10": 4.18, "HSE06-D3(BJ)": 5.1}, "dipole_e_Å": 0.17}, {"state": "the products on the surface", "energy_eV": -1.56, "lengths_Å": {"Si135–C154": 1.86, "Al153–O98": 1.75, "Si135–O98": 3.15, "Al153–C154": 3.35}, "height_of_its_Al_above_the_undisturbed_layer's_highest_heavy_atom_Å": -0.7, "bonded_neighbours_Å": {"O98": "Si79 1.58, Al153 1.75", "Si135": "N145 1.84, C140 1.85, C154 1.86, C136 1.87", "Al153": "O165 1.74, O98 1.75, C158 1.97, N145 1.98", "C154": "H155 1.09, H157 1.09, H156 1.09, Si135 1.86"}, "bader_charges_e": {"O98": -1.69, "Si135": 2.98, "Al153": 2.51, "C154": -0.76}, "gap_eV": {"r²SCAN+rVV10": 4.08, "HSE06-D3(BJ)": 4.99}, "dipole_e_Å": 0.29}, {"state": "the surface without what leaves", "energy_eV": -0.29, "lengths_Å": {"Al153–O98": 1.78}, "height_of_its_Al_above_the_undisturbed_layer's_highest_heavy_atom_Å": -1.5, "bonded_neighbours_Å": {"O98": "Si79 1.59, Al153 1.78", "Al153": "O165 1.69, O98 1.78, O80 2.04, C158 1.93, Si79 2.59"}, "bader_charges_e": {"O98": -1.67, "Al153": 2.51}, "gap_eV": {"r²SCAN+rVV10": 3.62, "HSE06-D3(BJ)": 4.54}, "dipole_e_Å": -0.14}]}], "not_searched": ["The clean face's reaction AlMe₂(OiPr) → AlC₄H₁₀O* + CH₃* wasn't searched here."], "rates": {"celsius": [150, 250, 350], "gas_pressure_Pa": 10, "log10_collisions_with_a_site_per_second": [4.4, 4.3, 4.3], "the_whole_molecule": {"vibrations": "estimated", "entropy_of_adsorption_J_per_mol_K_at_250_C_and_1_bar": -215, "desorption": {"log10_prefactor_per_second_at_250_C": 19.3, "arrhenius_activation_energy_eV_at_250_C": {"r²SCAN+rVV10": 1.32, "rev-vdW-DF2": 1.13, "optB88-vdW": 1.34, "HSE06-D3(BJ)": 1.25, "ωB97M-V": 1.35}, "log10_rate_constant_per_second": {"r²SCAN+rVV10": [3.6, 6.6, 8.6], "rev-vdW-DF2": [5.9, 8.5, 10.2], "optB88-vdW": [3.3, 6.4, 8.5], "HSE06-D3(BJ)": [4.4, 7.3, 9.2], "ωB97M-V": [3.2, 6.3, 8.4], "spread": [2.7, 2.2, 1.8]}}, "log10_share_of_sites_taken_if_it_did_not_react": {"r²SCAN+rVV10": [-0.1, -2.3, -4.4], "rev-vdW-DF2": [-1.5, -4.1, -5.9], "optB88-vdW": [0.0, -2.1, -4.2], "HSE06-D3(BJ)": [-0.3, -2.9, -4.9], "ωB97M-V": [0.0, -2.0, -4.1], "spread": [1.5, 2.1, 1.8]}}, "reactions": [{"equation": "O–H* + AlMe₂(OiPr) → O–AlMe₂* + iPrOH"}, {"equation": "O–H* + AlMe₂(OiPr) → O–AlMe(OiPr)* + CH₄", "vibrations": "estimated", "over_its_transition_state_from_the_bound_molecule": {"log10_prefactor_per_second_at_250_C": 11.1, "log10_rate_constant_per_second": {"r²SCAN+rVV10": [-3.2, -0.5, 1.4], "rev-vdW-DF2": [-3.9, -1.0, 0.9], "optB88-vdW": [-2.3, 0.3, 2.0], "HSE06-D3(BJ)": [-3.2, -0.5, 1.4], "ωB97M-V": [-3.3, -0.5, 1.3], "spread": [1.6, 1.3, 1.1]}}, "log10_rate_per_site_per_second_if_it_were_the_only_reaction": {"r²SCAN+rVV10": [-3.2, -2.7, -2.9], "rev-vdW-DF2": [-5.4, -5.2, -5.0], "optB88-vdW": [-2.3, -1.8, -2.2], "HSE06-D3(BJ)": [-3.6, -3.5, -3.5], "ωB97M-V": [-3.3, -2.6, -2.8], "spread": [3.1, 3.4, 2.8]}}, {"equation": "O–[C₄H₁₂NSi]* + AlMe₂(OiPr) → O–AlMe(OiPr)* + [C₄H₁₂NSi]Me, where the inhibitor's group is in square brackets", "vibrations": "estimated", "over_its_transition_state_from_the_bound_molecule": {"log10_prefactor_per_second_at_250_C": 10.4, "log10_rate_constant_per_second": {"r²SCAN+rVV10": [-13.7, -9.1, -6.0], "rev-vdW-DF2": [-13.5, -8.9, -5.8], "optB88-vdW": [-13.4, -8.8, -5.8], "HSE06-D3(BJ)": [-14.1, -9.4, -6.2], "ωB97M-V": [-13.7, -9.1, -6.0], "spread": [0.7, 0.6, 0.4]}}, "log10_rate_per_site_per_second_if_it_were_the_only_reaction": {"r²SCAN+rVV10": [-13.8, -11.4, -10.3], "rev-vdW-DF2": [-15.0, -13.1, -11.7], "optB88-vdW": [-13.4, -10.9, -9.9], "HSE06-D3(BJ)": [-14.4, -12.4, -11.1], "ωB97M-V": [-13.7, -11.1, -10.1], "spread": [1.6, 2.2, 1.8]}}]}}, "on_the_layer_with_one_molecule_missing": {"the_layer_alone": {"room_above_the_roomiest_site_Å": 5.0, "gap_eV": {"r²SCAN+rVV10": 3.87, "HSE06-D3(BJ)": 4.79}, "band_edges_from_the_vacuum_eV": {"r²SCAN+rVV10": {"highest_filled": -5.25, "lowest_empty": -1.38}, "HSE06-D3(BJ)": {"highest_filled": -5.95, "lowest_empty": -1.16}}, "dipole_e_Å": -0.1}, "binding": {"origin": "It was proposed on the full layer, and DFT began from that layer's structures less the missing molecule, since the search here had found nothing as low.", "value": {"quantity": "adsorption energy of the whole precursor, which is negative where it binds", "eV": {"r²SCAN+rVV10": -1.62, "HSE06-D3(BJ)": -1.6, "optB88-vdW": -1.69, "rev-vdW-DF2": -1.41, "ωB97M-V": -1.59}, "agreement": "The slab's 5 methods with dispersion agree on the sign, and span 0.28 eV, or 17% of r²SCAN+rVV10's value."}, "held_by": "bonding of its Al to an inhibitor's N and hydrogen bonding of its O to the face's H", "shortest_distances_Å": {"its O to the face's H": 1.5, "its Al to an inhibitor's N": 2.03}, "height_of_its_Al_above_the_undisturbed_layer's_highest_heavy_atom_Å": 0.3, "bader_charge_of_the_bound_molecule_e": 0.05, "notes_on_the_results": {"doubts": ["The search met a form of the layer that lies 0.30 eV below the one that it was given, and its energies count from that."]}}, "reactions": [{"sort": "exchange of its OiPr with the face's O–H", "equation": "O–H* + AlMe₂(OiPr) → O–AlMe₂* + iPrOH", "outcome": "DFT converged a saddle, which in the learned potential leads from the whole precursor to the products. On the way in between the inhibitors, the potential found no hump that lay above both its own top of the reaction and a level 1.1 eV under the gas.", "values": [{"quantity": "energy of the saddle, from the layer and the gas apart", "eV": {"r²SCAN+rVV10": -0.8, "HSE06-D3(BJ)": -0.89, "optB88-vdW": -1.0, "rev-vdW-DF2": -0.68, "ωB97M-V": -0.84}, "agreement": "The slab's 5 methods with dispersion agree on the sign, and span 0.32 eV, or 40% of r²SCAN+rVV10's value."}, {"quantity": "barrier, from the bound precursor to the saddle", "eV": {"r²SCAN+rVV10": 0.82, "HSE06-D3(BJ)": 0.71, "optB88-vdW": 0.69, "rev-vdW-DF2": 0.73, "ωB97M-V": 0.75}, "agreement": "The slab's 5 methods with dispersion span 0.13 eV, or 16% of r²SCAN+rVV10's value."}, {"quantity": "reaction energy with all the products on the surface, from the layer and the gas apart", "eV": {"r²SCAN+rVV10": -1.69, "HSE06-D3(BJ)": -1.78, "optB88-vdW": -1.86, "rev-vdW-DF2": -1.5, "ωB97M-V": -1.81}, "agreement": "The slab's 5 methods with dispersion agree on the sign, and span 0.36 eV, or 21% of r²SCAN+rVV10's value."}, {"quantity": "reaction energy with its last product in the gas, from the layer and the gas apart", "eV": {"r²SCAN+rVV10": -0.27, "HSE06-D3(BJ)": -0.39, "optB88-vdW": -0.36, "rev-vdW-DF2": -0.2, "ωB97M-V": -0.38}, "agreement": "The slab's 5 methods with dispersion agree on the sign, and span 0.19 eV, or 70% of r²SCAN+rVV10's value."}], "states": [{"state": "the reaction's top", "energy_eV": -0.8, "lengths_Å": {"H93–O148": 1.42, "Al136–O92": 1.98, "O92–H93": 1.09, "Al136–O148": 1.81}, "height_of_its_Al_above_the_undisturbed_layer's_highest_heavy_atom_Å": -1.5, "bonded_neighbours_Å": {"O92": "H93 1.09, Si71 1.63, Al136 1.98", "H93": "O92 1.09, Al136 1.99", "Al136": "O148 1.81, O92 1.98, C137 1.95, C141 1.95, H93 1.99", "O148": "C146 1.43, Al136 1.81"}, "bader_charges_e": {"O92": -1.58, "H93": 0.64, "Al136": 2.44, "O148": -1.36}, "gap_eV": {"r²SCAN+rVV10": 3.52, "HSE06-D3(BJ)": 4.43}, "dipole_e_Å": -0.41}, {"state": "the products on the surface", "energy_eV": -1.69, "lengths_Å": {"H93–O148": 0.97, "Al136–O92": 1.77, "O92–H93": 3.21, "Al136–O148": 1.94}, "height_of_its_Al_above_the_undisturbed_layer's_highest_heavy_atom_Å": -1.7, "bonded_neighbours_Å": {"O92": "Si71 1.58, Al136 1.77", "H93": "O148 0.97", "Al136": "O92 1.77, O148 1.94, C141 1.96, C137 1.96", "O148": "H93 0.97, C146 1.48, Al136 1.94"}, "bader_charges_e": {"O92": -1.69, "H93": 0.62, "Al136": 2.47, "O148": -1.26}, "gap_eV": {"r²SCAN+rVV10": 3.63, "HSE06-D3(BJ)": 4.56}, "dipole_e_Å": -0.24}, {"state": "the surface without what leaves", "energy_eV": -0.27, "lengths_Å": {"Al136–O92": 1.72}, "height_of_its_Al_above_the_undisturbed_layer's_highest_heavy_atom_Å": -1.5, "bonded_neighbours_Å": {"O92": "Si71 1.59, Al136 1.72", "Al136": "O92 1.72, C141 1.94, C137 1.94"}, "bader_charges_e": {"O92": -1.69, "Al136": 2.41}, "gap_eV": {"r²SCAN+rVV10": 3.76, "HSE06-D3(BJ)": 4.68}, "dipole_e_Å": -0.18}], "positions_Å": {"the reaction's top": "Si71 10.26 0.68 14.48; O92 11.06 0.81 15.89; H93 12.08 0.51 16.09; Al136 10.97 -0.33 17.51; C137 9.96 -1.94 17.11; H138 8.89 -1.74 16.99; H139 10.05 -2.65 17.93; H140 10.29 -2.46 16.21; C141 10.57 0.73 19.10; H142 11.14 1.66 19.18; H143 10.77 0.16 20.01; H144 9.51 1.00 19.13; C145 14.94 0.59 17.06; C146 13.83 -0.05 17.87; C147 14.29 -1.34 18.54; O148 12.72 -0.34 17.03; H149 15.35 -0.12 16.35; H150 15.75 0.93 17.70; H151 14.56 1.46 16.51; H152 13.50 0.66 18.65; H153 13.49 -1.78 19.13; H154 14.60 -2.06 17.77; H155 15.14 -1.15 19.20"}, "notes_on_the_results": {"doubts": ["The search met a form of the layer that lies 0.30 eV below the one that it was given, and its energies count from that."]}}, {"sort": "exchange of its Me with the face's O–H", "equation": "O–H* + AlMe₂(OiPr) → O–AlMe(OiPr)* + CH₄", "outcome": "DFT converged a saddle, which in the learned potential leads from the whole precursor to the products. On the way in between the inhibitors, the potential found no hump that lay above both its own top of the reaction and a level 1.1 eV under the gas.", "values": [{"quantity": "energy of the saddle, from the layer and the gas apart", "eV": {"r²SCAN+rVV10": -0.46, "HSE06-D3(BJ)": -0.44, "optB88-vdW": -0.41, "rev-vdW-DF2": -0.21, "ωB97M-V": -0.28}, "agreement": "The slab's 5 methods with dispersion agree on the sign, and span 0.25 eV, or 54% of r²SCAN+rVV10's value."}, {"quantity": "barrier, from the bound precursor to the saddle", "eV": {"r²SCAN+rVV10": 1.16, "HSE06-D3(BJ)": 1.16, "optB88-vdW": 1.28, "rev-vdW-DF2": 1.2, "ωB97M-V": 1.3}, "agreement": "The slab's 5 methods with dispersion span 0.14 eV, or 12% of r²SCAN+rVV10's value."}, {"quantity": "that top less the same reaction's on the clean face, each from its own reactants apart, in its own cell and at its own best site, which needn't be the same one", "eV": {"r²SCAN+rVV10": 0.76, "HSE06-D3(BJ)": 0.68, "optB88-vdW": 0.73, "rev-vdW-DF2": 0.81, "ωB97M-V": 0.66}, "agreement": "The slab's 5 methods with dispersion agree on the sign, and span 0.15 eV, or 20% of r²SCAN+rVV10's value."}, {"quantity": "reaction energy with all the products on the surface, from the layer and the gas apart", "eV": {"r²SCAN+rVV10": -1.91, "HSE06-D3(BJ)": -1.86, "optB88-vdW": -1.97, "rev-vdW-DF2": -1.64, "ωB97M-V": -2.0}, "agreement": "The slab's 5 methods with dispersion agree on the sign, and span 0.36 eV, or 19% of r²SCAN+rVV10's value."}, {"quantity": "reaction energy with its last product in the gas, from the layer and the gas apart", "eV": {"r²SCAN+rVV10": -1.78, "HSE06-D3(BJ)": -1.75, "optB88-vdW": -1.84, "rev-vdW-DF2": -1.58, "ωB97M-V": -1.82}, "agreement": "The slab's 5 methods with dispersion agree on the sign, and span 0.26 eV, or 15% of r²SCAN+rVV10's value."}], "states": [{"state": "the reaction's top", "energy_eV": -0.46, "lengths_Å": {"H96–C137": 1.54, "Al136–O97": 1.81, "O95–H96": 1.14, "Al136–C137": 2.04, "H98–O95": 1.07, "O97–H98": 1.35}, "height_of_its_Al_above_the_undisturbed_layer's_highest_heavy_atom_Å": -1.3, "bonded_neighbours_Å": {"O95": "H98 1.07, H96 1.14, Si72 1.67", "H96": "O95 1.14", "O97": "Si74 1.60, Al136 1.81", "H98": "O95 1.07", "Al136": "O148 1.76, O97 1.81, C141 1.95, C137 2.04", "C137": "H140 1.09, H138 1.10, H139 1.10, Al136 2.04"}, "bader_charges_e": {"O95": -1.44, "H96": 0.56, "O97": -1.64, "H98": 0.66, "Al136": 2.49, "C137": -0.79}, "gap_eV": {"r²SCAN+rVV10": 3.82, "HSE06-D3(BJ)": 4.74}, "dipole_e_Å": -0.11}, {"state": "the products on the surface", "energy_eV": -1.91, "lengths_Å": {"H96–C137": 1.1, "Al136–O97": 1.71, "O95–H96": 3.72, "Al136–C137": 2.51, "H98–O95": 0.96, "O97–H98": 3.16}, "height_of_its_Al_above_the_undisturbed_layer's_highest_heavy_atom_Å": -1.2, "bonded_neighbours_Å": {"O95": "H98 0.96, Si72 1.63", "H96": "C137 1.10", "O97": "Si74 1.59, Al136 1.71", "H98": "O95 0.96", "Al136": "O97 1.71, O148 1.73, C141 1.93, C137 2.51", "C137": "H139 1.09, H140 1.09, H96 1.10, H138 1.10, Al136 2.51"}, "bader_charges_e": {"O95": -1.45, "H96": 0.06, "O97": -1.69, "H98": 0.62, "Al136": 2.49, "C137": -0.13}, "gap_eV": {"r²SCAN+rVV10": 4.16, "HSE06-D3(BJ)": 4.92}, "dipole_e_Å": 0.42}, {"state": "the surface without what leaves", "energy_eV": -1.78, "lengths_Å": {"Al136–O97": 1.7, "H98–O95": 0.97, "O97–H98": 3.26}, "height_of_its_Al_above_the_undisturbed_layer's_highest_heavy_atom_Å": -1.2, "bonded_neighbours_Å": {"O95": "H98 0.97, Si72 1.63", "O97": "Si74 1.60, Al136 1.70", "H98": "O95 0.97", "Al136": "O97 1.70, O148 1.72, C141 1.93"}, "bader_charges_e": {"O95": -1.46, "O97": -1.68, "H98": 0.62, "Al136": 2.48}, "gap_eV": {"r²SCAN+rVV10": 4.03, "HSE06-D3(BJ)": 4.82}, "dipole_e_Å": 0.41}], "notes_on_the_results": {"doubts": ["The search met a form of the layer that lies 0.30 eV below the one that it was given, and its energies count from that."]}}, {"sort": "an attack across the Si–O bond that anchors the inhibitor", "equation": "O–[C₄H₁₂NSi]* + AlMe₂(OiPr) → O–AlMe(OiPr)* + [C₄H₁₂NSi]Me", "outcome": "DFT converged a saddle, which in the learned potential leads from the whole precursor to the products. On the way in between the inhibitors, the potential found no hump that lay above both its own top of the reaction and a level 1.1 eV under the gas.", "values": [{"quantity": "energy of the saddle, from the layer and the gas apart", "eV": {"r²SCAN+rVV10": 0.67, "HSE06-D3(BJ)": 0.69, "optB88-vdW": 0.61, "rev-vdW-DF2": 0.87, "ωB97M-V": 0.61}, "agreement": "The slab's 5 methods with dispersion agree on the sign, and span 0.26 eV, or 39% of r²SCAN+rVV10's value."}, {"quantity": "barrier, from the bound precursor to the saddle", "eV": {"r²SCAN+rVV10": 2.28, "HSE06-D3(BJ)": 2.29, "optB88-vdW": 2.3, "rev-vdW-DF2": 2.27, "ωB97M-V": 2.19}, "agreement": "The slab's 5 methods with dispersion span 0.11 eV, or 5% of r²SCAN+rVV10's value."}, {"quantity": "reaction energy with all the products on the surface, from the layer and the gas apart", "eV": {"r²SCAN+rVV10": -1.28, "HSE06-D3(BJ)": -1.39, "optB88-vdW": -1.4, "rev-vdW-DF2": -1.17, "ωB97M-V": -1.29}, "agreement": "The slab's 5 methods with dispersion agree on the sign, and span 0.23 eV, or 18% of r²SCAN+rVV10's value."}, {"quantity": "reaction energy with its last product in the gas, from the layer and the gas apart", "eV": {"r²SCAN+rVV10": -0.76, "HSE06-D3(BJ)": -0.77, "optB88-vdW": -0.61, "rev-vdW-DF2": -0.68, "ωB97M-V": -0.7}, "agreement": "The slab's 5 methods with dispersion agree on the sign, and span 0.16 eV, or 21% of r²SCAN+rVV10's value."}], "states": [{"state": "the reaction's top", "energy_eV": 0.67, "lengths_Å": {"Si100–C137": 2.13, "Al136–O94": 1.91, "Si100–O94": 1.93, "Al136–C137": 2.28}, "height_of_its_Al_above_the_undisturbed_layer's_highest_heavy_atom_Å": -2.8, "bonded_neighbours_Å": {"O94": "Si72 1.64, Si100 1.93, Al136 1.91", "Si100": "N110 1.76, C101 1.90, C105 1.92, C137 2.13, O94 1.93", "Al136": "O148 1.86, O90 1.90, O94 1.91, C141 1.94, C137 2.28", "C137": "H138 1.09, H139 1.09, H140 1.10, Si100 2.13, Al136 2.28"}, "bader_charges_e": {"O94": -1.71, "Si100": 3.03, "Al136": 2.52, "C137": -0.72}, "gap_eV": {"r²SCAN+rVV10": 3.55, "HSE06-D3(BJ)": 4.44}, "dipole_e_Å": 0.19}, {"state": "the products on the surface", "energy_eV": -1.28, "lengths_Å": {"Si100–C137": 1.87, "Al136–O94": 1.75, "Si100–O94": 4.32, "Al136–C137": 4.2}, "height_of_its_Al_above_the_undisturbed_layer's_highest_heavy_atom_Å": -3.0, "bonded_neighbours_Å": {"O94": "Si72 1.59, Al136 1.75", "Si100": "N110 1.73, C137 1.87, C105 1.88, C101 1.88", "Al136": "O94 1.75, O148 1.81, O90 1.83, C141 1.94", "C137": "H138 1.09, H139 1.09, H140 1.09, Si100 1.87"}, "bader_charges_e": {"O94": -1.68, "Si100": 3.02, "Al136": 2.52, "C137": -0.73}, "gap_eV": {"r²SCAN+rVV10": 3.37, "HSE06-D3(BJ)": 4.28}, "dipole_e_Å": 0.02}, {"state": "the surface without what leaves", "energy_eV": -0.76, "lengths_Å": {"Al136–O94": 1.75}, "height_of_its_Al_above_the_undisturbed_layer's_highest_heavy_atom_Å": -3.0, "bonded_neighbours_Å": {"O94": "Si72 1.59, Al136 1.75", "Al136": "O94 1.75, O148 1.80, O90 1.83, C141 1.94"}, "bader_charges_e": {"O94": -1.68, "Al136": 2.52}, "gap_eV": {"r²SCAN+rVV10": 4.84, "HSE06-D3(BJ)": 5.74}, "dipole_e_Å": 0.18}], "notes_on_the_results": {"doubts": ["The search met a form of the layer that lies 0.30 eV below the one that it was given, and its energies count from that."]}}], "not_searched": ["The clean face's reaction AlMe₂(OiPr) → AlC₄H₁₀O* + CH₃* wasn't searched here."], "rates": {"celsius": [150, 250, 350], "gas_pressure_Pa": 10, "log10_collisions_with_a_site_per_second": [4.4, 4.3, 4.3], "the_whole_molecule": {"vibrations": "estimated", "entropy_of_adsorption_J_per_mol_K_at_250_C_and_1_bar": -224, "desorption": {"log10_prefactor_per_second_at_250_C": 19.8, "arrhenius_activation_energy_eV_at_250_C": {"r²SCAN+rVV10": 1.5, "rev-vdW-DF2": 1.29, "optB88-vdW": 1.57, "HSE06-D3(BJ)": 1.48, "ωB97M-V": 1.47}, "log10_rate_constant_per_second": {"r²SCAN+rVV10": [1.9, 5.3, 7.7], "rev-vdW-DF2": [4.4, 7.4, 9.4], "optB88-vdW": [1.1, 4.7, 7.1], "HSE06-D3(BJ)": [2.1, 5.5, 7.8], "ωB97M-V": [2.3, 5.6, 7.9], "spread": [3.3, 2.7, 2.3]}}, "log10_share_of_sites_taken_if_it_did_not_react": {"r²SCAN+rVV10": [0.0, -1.1, -3.4], "rev-vdW-DF2": [-0.3, -3.0, -5.1], "optB88-vdW": [0.0, -0.5, -2.8], "HSE06-D3(BJ)": [0.0, -1.2, -3.5], "ωB97M-V": [0.0, -1.3, -3.6], "spread": [0.3, 2.5, 2.3]}}, "reactions": [{"equation": "O–H* + AlMe₂(OiPr) → O–AlMe₂* + iPrOH", "vibrations": "calculated and estimated", "over_its_transition_state_from_the_bound_molecule": {"log10_prefactor_per_second_at_250_C": 13.7, "arrhenius_activation_energy_eV_at_250_C": {"r²SCAN+rVV10": 0.76, "rev-vdW-DF2": 0.67, "optB88-vdW": 0.63, "HSE06-D3(BJ)": 0.65, "ωB97M-V": 0.69}, "log10_rate_constant_per_second": {"r²SCAN+rVV10": [4.6, 6.4, 7.6], "rev-vdW-DF2": [5.8, 7.3, 8.3], "optB88-vdW": [6.2, 7.6, 8.6], "HSE06-D3(BJ)": [6.0, 7.5, 8.5], "ωB97M-V": [5.5, 7.1, 8.2], "spread": [1.6, 1.2, 1.0]}}, "log10_reverse_rate_constant_per_second": {"r²SCAN+rVV10": [4.0, 5.9, 7.1], "rev-vdW-DF2": [4.8, 6.5, 7.7], "optB88-vdW": [4.3, 6.1, 7.3], "HSE06-D3(BJ)": [4.0, 5.8, 7.1], "ωB97M-V": [3.0, 5.1, 6.5], "spread": [1.8, 1.4, 1.2]}, "desorption_of_its_by_product": {"log10_prefactor_per_second_at_250_C": 17.8, "arrhenius_activation_energy_eV_at_250_C": {"r²SCAN+rVV10": 1.31, "rev-vdW-DF2": 1.19, "optB88-vdW": 1.4, "HSE06-D3(BJ)": 1.28, "ωB97M-V": 1.32}, "log10_rate_constant_per_second": {"r²SCAN+rVV10": [2.2, 5.2, 7.2], "rev-vdW-DF2": [3.6, 6.3, 8.1], "optB88-vdW": [1.1, 4.3, 6.5], "HSE06-D3(BJ)": [2.5, 5.4, 7.4], "ωB97M-V": [2.1, 5.1, 7.1], "spread": [2.5, 2.0, 1.6]}}, "log10_chance_that_a_colliding_molecule_reacts_before_it_leaves": {"r²SCAN+rVV10": [0.0, -0.2, -0.5], "rev-vdW-DF2": [-0.3, -0.6, -1.2], "optB88-vdW": [0.0, 0.0, -0.1], "HSE06-D3(BJ)": [0.0, 0.0, -0.1], "ωB97M-V": [0.0, 0.0, -0.2], "spread": [0.3, 0.6, 1.1]}, "log10_rate_per_site_per_second_if_it_were_the_only_reaction": {"r²SCAN+rVV10": [2.9, 4.1, 3.8], "rev-vdW-DF2": [3.9, 3.7, 3.1], "optB88-vdW": [3.0, 4.3, 4.2], "HSE06-D3(BJ)": [4.1, 4.3, 4.2], "ωB97M-V": [4.1, 4.3, 4.1], "spread": [1.2, 0.6, 1.1]}}, {"equation": "O–H* + AlMe₂(OiPr) → O–AlMe(OiPr)* + CH₄", "vibrations": "calculated and estimated", "over_its_transition_state_from_the_bound_molecule": {"log10_prefactor_per_second_at_250_C": 11.6, "log10_rate_constant_per_second": {"r²SCAN+rVV10": [-0.5, 1.9, 3.4], "rev-vdW-DF2": [-0.9, 1.5, 3.1], "optB88-vdW": [-1.8, 0.8, 2.5], "HSE06-D3(BJ)": [-0.4, 1.9, 3.5], "ωB97M-V": [-2.1, 0.5, 2.3], "spread": [1.7, 1.4, 1.2]}}, "log10_rate_per_site_per_second_if_it_were_the_only_reaction": {"r²SCAN+rVV10": [-0.5, 0.8, 0.0], "rev-vdW-DF2": [-1.2, -1.5, -1.9], "optB88-vdW": [-1.8, 0.3, -0.3], "HSE06-D3(BJ)": [-0.4, 0.7, -0.1], "ωB97M-V": [-2.1, -0.9, -1.4], "spread": [1.7, 2.3, 1.9]}}, {"equation": "O–[C₄H₁₂NSi]* + AlMe₂(OiPr) → O–AlMe(OiPr)* + [C₄H₁₂NSi]Me, where the inhibitor's group is in square brackets", "vibrations": "estimated", "over_its_transition_state_from_the_bound_molecule": {"log10_prefactor_per_second_at_250_C": 10.2, "log10_rate_constant_per_second": {"r²SCAN+rVV10": [-17.0, -11.8, -8.3], "rev-vdW-DF2": [-16.9, -11.8, -8.2], "optB88-vdW": [-17.2, -12.0, -8.4], "HSE06-D3(BJ)": [-17.1, -11.9, -8.3], "ωB97M-V": [-16.0, -11.0, -7.6], "spread": [1.2, 1.0, 0.8]}}, "log10_rate_per_site_per_second_if_it_were_the_only_reaction": {"r²SCAN+rVV10": [-17.0, -12.9, -11.7], "rev-vdW-DF2": [-17.3, -14.8, -13.3], "optB88-vdW": [-17.2, -12.5, -11.2], "HSE06-D3(BJ)": [-17.1, -13.1, -11.8], "ωB97M-V": [-16.0, -12.3, -11.2], "spread": [1.3, 2.5, 2.1]}}]}}, "run_times": ["annealing of the layer with the learned potential PET-MAD and D3(BJ), 2 runs (135 to 152 atoms): 984 to 1,276 s each on 16 vCPUs (AMD EPYC).", "search for the precursor's poses on the layer with the learned potential PET-MAD and D3(BJ), 2 runs (155 to 172 atoms): 944 to 1,062 s each on 16 vCPUs (AMD EPYC).", "search for the precursor's reaction in the layer with the learned potential PET-MAD and D3(BJ), 6 runs (155 to 172 atoms): 3,329 to 4,519 s each on 16 vCPUs (AMD EPYC).", "r²SCAN+rVV10 relaxation of a molecule in the DFT code, with the learned potential PET-MAD choosing the steps, 5 runs (5 to 22 atoms): 23 to 198 s each on 8 vCPUs (AMD EPYC, Intel Xeon).", "r²SCAN+rVV10 single point of a molecule in the DFT code, with a search for lower electronic states, 5 runs (5 to 22 atoms): 23 to 187 s each on 8 vCPUs (AMD EPYC, Intel Xeon).", "r²SCAN+rVV10 relaxation, with the learned potential PET-MAD choosing the steps, 31 runs (133 to 172 atoms): 20 to 470 s each on 16 vCPUs (AMD EPYC, Intel Xeon).", "anneals by molecular dynamics, and relaxations with a learned potential, and not DFT, 9 runs (155 to 172 atoms): 126 to 208 s each on one shared H100.", "r²SCAN+rVV10 single point, with a search for lower electronic states, 24 runs (133 to 172 atoms): 50 to 277 s each on 16 vCPUs (AMD EPYC, Intel Xeon).", "r²SCAN+rVV10 search for a saddle in the DFT code, with the learned potential PET-MAD choosing the steps, 9 runs (155 to 172 atoms): 65 to 376 s each on 16 vCPUs (AMD EPYC, Intel Xeon).", "r²SCAN+rVV10 held relaxation, with the learned potential PET-MAD choosing the steps (172 atoms): 55 s on 16 vCPUs (AMD EPYC).", "rev-vdW-DF2 single point, with a search for lower electronic states, 3 runs (135 to 155 atoms): 52 to 60 s each on 16 vCPUs (AMD EPYC).", "optB88-vdW single point, with a search for lower electronic states, 3 runs (135 to 155 atoms): 47 to 131 s each on 16 vCPUs (AMD EPYC, Intel Xeon).", "HSE06-D3(BJ) single point, with a search for lower electronic states (152 atoms): 14 s on one H200.", "ωB97M-V single point, with a search for lower electronic states, 2 runs (135 to 152 atoms): 30 to 31 s each on one H100.", "rev-vdW-DF2 single point of a molecule in the DFT code, with a search for lower electronic states, 5 runs (5 to 22 atoms): 16 to 150 s each on 8 vCPUs (AMD EPYC, Intel Xeon).", "optB88-vdW single point of a molecule in the DFT code, with a search for lower electronic states, 5 runs (5 to 22 atoms): 17 to 95 s each on 8 vCPUs (AMD EPYC, Intel Xeon).", "HSE06-D3(BJ) single point of a molecule in the DFT code, with a search for lower electronic states (20 atoms): 12 s on one H100.", "ωB97M-V single point of a molecule in the DFT code, with a search for lower electronic states (20 atoms): 17 s on one H100.", "HSE06-D3(BJ) single point of a molecule in the DFT code, with a search for lower electronic states, 2 runs (5 to 12 atoms): 14 to 29 s each on 8 vCPUs (AMD EPYC).", "ωB97M-V single point of a molecule in the DFT code, with a search for lower electronic states, 2 runs (5 to 12 atoms): 60 to 65 s each on 8 vCPUs (AMD EPYC).", "HSE06-D3(BJ) single point of a molecule in the DFT code, with a search for lower electronic states, 2 runs (22 atoms): 24 s each on 16 vCPUs (AMD EPYC).", "ωB97M-V single point of a molecule in the DFT code, with a search for lower electronic states, 2 runs (22 atoms): 56 to 178 s each on 16 vCPUs (AMD EPYC, Intel Xeon).", "rev-vdW-DF2 single points on 11 structures in the DFT code, with a search for lower electronic states (172 atoms): 498 s on 16 vCPUs (AMD EPYC).", "optB88-vdW single points on 11 structures in the DFT code, with a search for lower electronic states (172 atoms): 609 s on 16 vCPUs (AMD EPYC).", "HSE06-D3(BJ) single points on 11 structures in the DFT code, with a search for lower electronic states (172 atoms): 2,578 s on 16 vCPUs (AMD EPYC).", "ωB97M-V single points on 11 structures in the DFT code, with a search for lower electronic states (172 atoms): 15,401 s on 16 vCPUs (Intel Xeon).", "r²SCAN+rVV10 force constants by finite differences in the DFT code, 9 runs (135 to 172 atoms): 291 to 2,198 s each on 16 vCPUs (AMD EPYC, Intel Xeon).", "r²SCAN+rVV10 force constants by finite differences in the DFT code (20 atoms): 1,429 s on 8 vCPUs (Intel Xeon).", "HSE06-D3(BJ) single point, with a search for lower electronic states (135 atoms): 17 s on one H100.", "rev-vdW-DF2 single points on 10 structures in the DFT code, with a search for lower electronic states (155 atoms): 657 s on 16 vCPUs (Intel Xeon).", "optB88-vdW single points on 10 structures in the DFT code, with a search for lower electronic states (155 atoms): 487 s on 16 vCPUs (AMD EPYC).", "HSE06-D3(BJ) single points on 10 structures in the DFT code, with a search for lower electronic states (155 atoms): 2,129 s on 16 vCPUs (AMD EPYC).", "ωB97M-V single points on 10 structures in the DFT code, with a search for lower electronic states (155 atoms): 5,135 s on 16 vCPUs (AMD EPYC).", "HSE06-D3(BJ) single point, with a search for lower electronic states (155 atoms): 191 s on 16 vCPUs (AMD EPYC).", "ωB97M-V single point, with a search for lower electronic states (155 atoms): 880 s on 16 vCPUs (Intel Xeon)."]}